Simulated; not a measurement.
{"formula": "La4SiSe2S", "space_group": "P2/m", "property": "phonon-limited electrical resistivity", "method": {"name": "Harmonic phonons and their coupling to the electrons by linear response in r²SCAN, without spin–orbit coupling, and then the Boltzmann equation, whose result our own script scales to the converged plasma energy", "program": "dft", "known_error": "In our tests it gave 0.35 to 1.6 times the measured resistivities of 37 compounds, and typically 0.85 times."}, "notes": ["Se and S are ordered here on sites with like surroundings, over which a real sample may mix them at random. The resistivity is the ordered model's. Scattering by disorder is left out, and can far outweigh the phonons', so the disordered alloy's may be many times higher.", "The mesh of phonons stands for a supercell 12 Å wide. The electrons' smearing of 0.4 eV, with which the phonons were calculated, can hide a weak charge-density wave. For the sums over the Fermi surface, the phonons and their coupling were interpolated onto a much denser mesh.", "The resistivity that is given without an axis is the inverse of the conductivity's mean over directions, the mean free path is a mean too, and the plasma energy a root mean square.", "In our tests on 20 superconductors, λ in r²SCAN was typically 1.5 times the value inferred from experiment."], "caution": "Some of these results are doubtful; see the notes after them.", "structure": {"cell": {"a": 7.403, "b": 4.294, "c": 7.492, "beta": 109.34}, "sites": [["La", "2m", 0.2522, 0, 0.7627], ["La", "2n", 0.2457, 0.5, 0.239], ["Si", "1a", 0, 0, 0], ["Se", "1f", 0, 0.5, 0.5], ["Se", "1g", 0.5, 0, 0.5], ["S", "1e", 0.5, 0.5, 0]], "relaxed_in": "r²SCAN+rVV10", "starting_structure": "a calculated one from the Alexandria database"}, "values": {"resistivity_300K_microohm_cm": 26, "principal_resistivity_300K_microohm_cm": [24, 27, 30], "directions_of_principal_resistivity": ["at 4° to a", "along b", "at 23° to c"], "resistivity_rise_300K_percent_per_K": 0.36, "resistivity_77K_microohm_cm": 4.4, "resistivity_of_8nm_wire_along_best_of_three_axes_300K_microohm_cm": 49, "current_weighted_mean_free_path_300K_nm": 8.5, "drude_lifetime_300K_fs": 13, "electronic_thermal_conductivity_by_wiedemann_franz_300K_W_per_m_K": 28, "plasma_energy_eV": 3.7, "principal_plasma_energy_eV": [3.5, 3.7, 3.9], "directions_of_principal_plasma_energy": ["at 24° to c", "along b", "at 4° to a"], "root_mean_square_fermi_speed_1e6_m_per_s": 0.6, "states_of_both_spins_at_fermi_level_per_eV_per_atom": 0.41, "electron_phonon_coupling_lambda": 0.27, "transport_electron_phonon_coupling": 0.32, "phonon_energy_below_which_half_of_the_transport_coupling_lies_meV": 14, "phonon_energy_below_which_half_of_the_resistivity_at_77K_lies_meV": 13}, "ground_state": {"method": "r²SCAN+rVV10", "program": "dft", "energy_above_hull_meV_per_atom": 10, "magnetic_order": "none"}, "notes_on_the_results": {"notes": ["The values aren't for the structure given, but for the one to which it relaxes again in r²SCAN without dispersion forces, where its volume is 1.3% larger.", "In μΩ cm, the resistivity is 1207 times the transport coupling, λ_tr, over the square of the plasma energy in eV, times 0.96 for how fully 300 K excites the phonons, and times 0.99 for the rest: the current favours the states that scatter least, and the bands change within kT of the Fermi level. The rise with temperature and the value at 77 K are by Ziman's formula, which at 77 K lay 10 to 80% above the full Boltzmann equation in our tests.", "The wire is a square one along a, the best of three directions at right angles, whose walls scatter every electron diffusely. Wires in other directions may differ: in our two tests on cubic metals, they gave up to 7% more in NiAl, and about twice as much in ReO₃.", "The mean free path isn't scaled to the converged plasma energy, and its convergence with the mesh for the Fermi surface wasn't checked. With an eighth of the points on the mesh for the Fermi surface, the resistivity comes out 1% lower, and the wire's differs by 1%. The full mesh's density of states is within 3% of the converged one. The phonons' own mesh wasn't refined. The phonons were calculated directly at none of the wavevectors that would double the primitive cell, so an instability there could be missed."]}, "run_times": {"this_property": ["r²SCAN single point (8 atoms, 48 k-points): 6 s on 4 vCPUs (Intel Xeon).", "r²SCAN single point (8 atoms, 384 k-points): 19 s on 16 vCPUs (Intel Xeon).", "r²SCAN relaxation (8 atoms, 168 k-points, 5 steps): 8 s on 16 vCPUs (AMD EPYC).", "r²SCAN DFPT electron–phonon coupling with its ground state, Boltzmann resistivity and Eliashberg equations (8 atoms, 243 k-points, 9-point q-mesh, 4,608-point fine k- and q-mesh): 23 min on 60 vCPUs (Intel Xeon).", "Together these used 23 vCPU-hours."]}}